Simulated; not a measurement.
{"formula": "MgNi4O5(O2)2", "space_group": "P2/c", "property": "electric field gradients and quadrupole couplings", "method": {"name": "r²SCAN+U (U = 2.4 eV on Ni)", "program": "our DFT code", "known_error": "In our tests on 74 crystals, none a known magnet or with a U, 83 quadrupole couplings lay typically 10% from the measured ones, but small ones can be far off, and in four salts with nearly degenerate d orbitals Fe's Mössbauer splittings were mostly 1.6 to 3 times too large."}, "notes": ["The gradients are for atoms at rest. Vzz is the tensor's principal value of largest size. A coupling is the size of eQVzz/h, for the isotope's tabulated quadrupole moment Q (Stone, IAEA, INDC(NDS)-0833, 2021). A site's number counts its element's sites in the structure's order.", "The gradients are those of the magnetic state, whose order, uneven filling of the orbitals or slight distortion can give a site a gradient or an asymmetry that the structure's symmetry forbids. Where it makes a site's atoms differ, the largest is given. An NQR line leaves out the hyperfine field of that order, which would split it.", "The remaining notes are on the crystal's structure and ground state.", "In our tests on oxides, the gap in r²SCAN with a U missed measured ones by 0.5 eV on average, and was about as often too wide as too narrow.", "r²SCAN+U can choose the wrong magnetic order, or give one to a crystal that really has none."], "caution": "Some of these results are doubtful; see the notes after them.", "structure": {"cell": {"a": 7.898, "b": 5.373, "c": 11.303, "beta": 132.33}, "sites": [["Mg", "2e", 0, 0.2253, 0.25], ["Ni", "4g", 0.2081, 0.4841, 0.0436], ["Ni", "4g", 0.359, 0.3994, 0.8445], ["O", "2f", 0.5, 0.5448, 0.25], ["O", "4g", 0.0912, 0.4302, 0.1424], ["O", "4g", 0.1883, 0.1373, 0.967], ["O", "4g", 0.222, 0.115, 0.8675], ["O", "4g", 0.3117, 0.3754, 0.4544]], "relaxed_in": "r²SCAN+U (U = 2.4 eV on Ni)", "starting_structure": "a calculated one from the Alexandria database"}, "values": {"sites": {"Mg": {"Vzz_1e21_V_per_m2": -1.4, "asymmetry": 0.52, "Vzz_axis": "at 24° to its shortest bond (to O)", "isotope": "25Mg", "quadrupole_coupling_size_MHz": 6.76, "highest_NQR_line_MHz": 1.93}, "Ni1": {"Vzz_1e21_V_per_m2": 2.74, "asymmetry": 0.96, "isotope": "61Ni", "quadrupole_coupling_size_MHz": 10.7, "highest_NQR_line_MHz": 6.13}, "Ni2": {"Vzz_1e21_V_per_m2": 4.83, "asymmetry": 0.81, "isotope": "61Ni", "quadrupole_coupling_size_MHz": 18.9, "highest_NQR_line_MHz": 10.4}, "O1": {"Vzz_1e21_V_per_m2": 6.48, "asymmetry": 0.68, "isotope": "17O", "quadrupole_coupling_size_MHz": 4.01, "highest_NQR_line_MHz": 1.12}, "O2": {"Vzz_1e21_V_per_m2": -7.03, "asymmetry": 0.62, "isotope": "17O", "quadrupole_coupling_size_MHz": 4.35, "highest_NQR_line_MHz": 1.23}, "O3": {"Vzz_1e21_V_per_m2": 22.8, "asymmetry": 0.75, "isotope": "17O", "quadrupole_coupling_size_MHz": 14.1, "highest_NQR_line_MHz": 3.9}, "O4": {"Vzz_1e21_V_per_m2": 21.9, "asymmetry": 0.7, "isotope": "17O", "quadrupole_coupling_size_MHz": 13.6, "highest_NQR_line_MHz": 3.77}, "O5": {"Vzz_1e21_V_per_m2": 7.34, "asymmetry": 0.41, "isotope": "17O", "quadrupole_coupling_size_MHz": 4.54, "highest_NQR_line_MHz": 1.32}}}, "ground_state": {"method": "r²SCAN+U", "program": "our DFT code", "energy_above_hull_meV_per_atom": 225, "magnetic_order": "ferromagnetic"}, "notes_on_the_results": {"notes": ["The gradient at Ni1 and Ni2 is less sure than the known error says. In our repeats of gradients over 0.3 × 10²¹ V/m² that passed our other checks, our DFT code's and VASP's sizes differed by over a quarter at 17 of 48 sites of Ni and 12 of 44 of Ir, against 4% of all others.", "Where the asymmetry is near 1, Vzz's sign and axis say little.", "The remaining notes are on the crystal's structure and ground state.", "The crystal's relaxation moved far from the starting structure.", "The gap depends on the magnetic order: on the k-points of the final runs in r²SCAN+U, an order with opposed spins at +15.0 meV per Ni has a gap about 0.8 eV wider than the given order's.", "The electrons with a U may settle in several states, and this is the lowest that a search found in this cell."]}, "run_times": {"this_property": ["Our DFT code, r²SCAN+U single point with electric field gradients (28 atoms, 120 k-points, spin-polarised): 66 s on 16 vCPUs (AMD EPYC)."]}}